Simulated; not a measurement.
{"formula": "MgFe2NiC", "space_group": "P4/mmm", "property": "band gap", "method": {"name": "HSE06, without phonons or spin–orbit coupling", "program": "dft", "known_error": "In our tests HSE06 closed several narrow gaps, of up to 0.3 eV, and an optical one of 0.75 eV. A zero can also be false where the real crystal has a lower symmetry."}, "notes": ["The remaining notes are on the crystal's structure and ground state.", "r²SCAN puts the magnetic metals Cr, Fe and Co too low in energy beside many of their compounds, so one that has been made can seem unstable, most of all where that element is among its competing phases.", "r²SCAN can give a metal moments that are too large, or that the real one lacks, and can choose the wrong order."], "caution": "The crystal's structure or ground state is in some doubt; see the notes after the results.", "values": {"band_gap_eV": 0.0}, "structure": {"cell": {"a": 3.857, "c": 3.859}, "sites": [["Mg", "1a", 0, 0, 0], ["Fe", "2e", 0, 0.5, 0.5], ["Ni", "1c", 0.5, 0.5, 0], ["C", "1d", 0.5, 0.5, 0.5]], "relaxed_in": "r²SCAN", "starting_structure": "a calculated one from the Alexandria database"}, "ground_state": {"method": "r²SCAN", "program": "dft", "energy_above_hull_meV_per_atom": 122, "band_gap_eV": 0.0, "magnetic_order": "antiferromagnetic"}, "notes_on_the_results": {"notes": ["The remaining notes are on the crystal's structure and ground state.", "In its magnetic order, a distortion strains the crystal by up to 2.6%, which is averaged out in the structure that is given."]}, "run_times": {"this_property": ["HSE06 single point with band energies (10 atoms, 175 k-points, bands at 15 k-points, spin-polarised): 68 s on 16 vCPUs (AMD EPYC).", "HSE06 single point (10 atoms, 175 k-points, spin-polarised): 4.4 min on 16 vCPUs (AMD EPYC).", "Together these used 89 vCPU-minutes."]}}